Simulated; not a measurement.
{"formula": "Sr5As2P6", "space_group": "C2/m", "property": "lattice thermal conductivity", "of": {"temperature_K": 600}, "method": {"name": "the phonons' Boltzmann equation with three-phonon, four-phonon and isotope scattering, and wave-like tunnelling between branches, on forces from r²SCAN+rVV10", "program": "The DFT code, phono3py 4.13 and FourPhonon 1.3, with our own scripts for the force constants", "known_error": "In our test of r²SCAN near 300 K on 44 crystals that are bonded in three dimensions, it lay typically 13% above single crystals' measured values and 50% above polycrystals', and one in ten was off by a factor of 2."}, "notes": ["As and P are ordered here on sites with like surroundings, over which a real sample may mix them at random. The conductivity is the ordered model's. Scattering by disorder is left out, so the disordered alloy's may be several times lower, above all where it mixes unlike masses.", "The conductivity is a mean over directions, for the perfect lattice as it is at 0 K, whether or not that survives to this temperature.", "The force constants were fitted to the forces in 108 randomly displaced supercells, with Born charges found by perturbation theory with r²SCAN.", "The strongest bonds set the cubic forces' share, which says little of a loosely held atom.", "The carriers' medians are weighted by the heat that each mode carries, and that of the free path needn't be the product of the other two. These medians follow whichever modes still carry the heat, so more scattering can raise them.", "Branches are counted from the lowest at each wavevector.", "The phonons' mesh has 630 wavevectors, and a listed mode's share of the heat is that of all its equivalent wavevectors together. The modes nearest Γ also stand for the longer waves that the mesh misses, so their shares, and those of the lowest frequencies, depend on the mesh.", "Tunnelling between branches is in the conductivity, and is left out of the shares of the heat and of the medians.", "An element's sites are numbered in the order in which the structure lists them.", "Wavevectors q are in the reciprocal axes of the conventional cell. After ≡ comes the shortest equivalent one.", "The remaining notes are on the crystal's structure and ground state.", "The gap in r²SCAN+rVV10 is typically 20 to 30% too narrow, by our tests."], "values": {"conductivity_W_per_m_K": 1.6, "conductivity_by_axis_W_per_m_K": {"a": 1.5, "b": 1.6, "c": 1.6}, "principal_conductivities_W_per_m_K": [1.5, 1.6, 1.7], "isotopically_pure_conductivity_W_per_m_K": 1.6, "conductivity_in_100_nm_grains_W_per_m_K": 1.2, "conductivity_by_axis_within_one_100_nm_grain_W_per_m_K": {"a": 1.2, "b": 1.2, "c": 1.2}, "frequency_below_which_heat_is_carried_in_100_nm_grains_cm-1": {"50%": 52, "90%": 121}, "percent_of_heat_by_the_lowest_three_branches_in_100_nm_grains": 63, "lattice_thermal_diffusivity_mm2_per_s": 1.0, "isochoric_heat_capacity_MJ_per_m3_K": 1.55, "heat_carriers": {"median_free_path_nm": 21, "median_speed_km_per_s": 2.5, "median_lifetime_ps": 6.5, "percent_of_heat_capacity_that_carries_half_the_heat": 0.71}, "frequency_below_which_heat_is_carried_cm-1": {"50%": 42, "90%": 113}, "percent_of_heat_by_frequency_cm-1": {"0 to 20": 8, "20 to 40": 38, "40 to 60": 23, "60 to 80": 6, "80 to 100": 10, "100 to 120": 8, "120 to 140": 3, "over 140": 5}, "percent_of_heat_by_branch": {"1": 33, "2": 20, "3": 19, "4": 1, "5": 2, "6": 3, "7 to 39": 23}, "modes_that_carry_the_most_heat": [{"branch": 3, "at": "q = (0, 0, 1/7)", "equivalent_wavevectors": 2, "frequency_cm-1": 31, "speed_km_per_s": 4.7, "lifetime_ps": 29, "percent_of_heat": 3.6}, {"branch": 1, "at": "q = (0, 1/5, 1/7)", "equivalent_wavevectors": 4, "frequency_cm-1": 22, "speed_km_per_s": 2.7, "lifetime_ps": 45, "percent_of_heat": 3.0}, {"branch": 1, "at": "q = (1/9, 1/5, 0)", "equivalent_wavevectors": 4, "frequency_cm-1": 20, "speed_km_per_s": 2.6, "lifetime_ps": 46, "percent_of_heat": 2.7}, {"branch": 3, "at": "q = (1/9, 0, 0)", "equivalent_wavevectors": 2, "frequency_cm-1": 26, "speed_km_per_s": 4.8, "lifetime_ps": 25, "percent_of_heat": 2.7}, {"branch": 3, "at": "q = (0, 1/5, 0)", "equivalent_wavevectors": 2, "frequency_cm-1": 27, "speed_km_per_s": 5.0, "lifetime_ps": 20, "percent_of_heat": 2.4}, {"branch": 1, "at": "q = (0, 1/5, 0)", "equivalent_wavevectors": 2, "frequency_cm-1": 13, "speed_km_per_s": 2.4, "lifetime_ps": 74, "percent_of_heat": 2.0}, {"branch": 2, "at": "q = (1/9, 0, −1/7)", "equivalent_wavevectors": 2, "frequency_cm-1": 19, "speed_km_per_s": 2.8, "lifetime_ps": 42, "percent_of_heat": 1.8}, {"branch": 1, "at": "q = (1/9, 0, −1/7)", "equivalent_wavevectors": 2, "frequency_cm-1": 16, "speed_km_per_s": 2.3, "lifetime_ps": 61, "percent_of_heat": 1.8}], "heat_capacity_weighted_anharmonic_linewidth_percent_of_frequency": 3.0, "cubic_forces_at_classical_thermal_displacements_percent_of_harmonic": 26, "four_phonon_percent_of_heat_carrying_phonons_scattering": 14, "tunnelling_percent_of_conductivity": 12}, "structure": {"cell": {"a": 7.299, "b": 12.474, "c": 7.862, "beta": 107.91}, "sites": [["Sr", "2a", 0, 0, 0], ["Sr", "4g", 0, 0.3209, 0], ["Sr", "4h", 0, 0.1686, 0.5], ["As", "4i", 0.2811, 0, 0.7417], ["P", "4i", 0.4426, 0, 0.3401], ["P", "8j", 0.225, 0.3533, 0.7351]], "relaxed_in": "r²SCAN+rVV10", "starting_structure": "a calculated one, made by putting other elements into a structure from the Materials Project or the Crystallography Open Database and relaxing it with the learned potential PET-OMat"}, "ground_state": {"method": "r²SCAN+rVV10", "program": "dft", "energy_above_hull_meV_per_atom": 12, "magnetic_order": "none"}, "notes_on_the_results": {"notes": ["The direction of the lowest principal value lies 18° from a.", "The conductivity would be 18% higher without four-phonon scattering, and unchanged in the relaxation-time approximation.", "Our own correction for the longest sound waves, which phono3py's mesh samples poorly, gives 12% of the conductivity.", "The grains' walls are taken to scatter every phonon. The conductivity in grains includes 0.19 W/(m K) of tunnelling, which was calculated again with the walls' scattering added to the modes' widths. The values by axis within one grain include tunnelling.", "Tunnelling isn't calculated again for the mean values without four-phonon scattering and with one isotope of each element, but is held at 0.19 W/(m K).", "By the fitted force constants, the lowest optical mode at Γ is 66 cm⁻¹, with 94% of its kinetic energy on Sr (78% on Sr1 and 11% on Sr2); and the lowest mode of the waves that double the cell, at the zone-boundary point q = (1, 0, 0) ≡ (0, 1, 0), is 51 cm⁻¹, with 63% of its kinetic energy on Sr (44% on Sr1 and 11% on Sr2), 22% on As and 14% on P. A mode can be low because its atoms are heavy, so these shares needn't show which atom is held most loosely.", "A separate calculation of its harmonic spectrum, by frozen waves, found no imaginary mode at its own wavevectors."]}, "run_times": {"this_property": ["Drawing of randomly displaced supercells: 1 s on 4 vCPUs (AMD EPYC).", "r²SCAN+rVV10 single point, 112 runs: from 9 s (39 atoms, 2×2×2 k-mesh) to 29 s (65 atoms, 12 k-points) on 16 vCPUs (AMD EPYC), summing to 26 min.", "r²SCAN DFPT permittivity and Born charges with their ground state (13 atoms, 84 k-points, further k-points of its own for the field's response): 56 s on 16 vCPUs (AMD EPYC).", "phono3py and FourPhonon, phonon Boltzmann transport with three-phonon scattering and randomly sampled four-phonon processes, after a fit of force constants to given forces (13 atoms, 630 three-phonon q-points): 8.6 min on 16 vCPUs (AMD EPYC).", "Together these used 9.4 vCPU-hours."]}}